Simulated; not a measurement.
{"formula": "AlIrO4", "space_group": "I4_1md", "property": "magnetic moments under pressure", "method": {"name": "r²SCAN, from cells of slightly less and more volume with the shape and atoms relaxed, at 0 K", "program": "The DFT code (and the DFT code for the ground state's spin–orbit coupling)", "known_error": "In our tests of r²SCAN on three strongly magnetic metals, the net moment's fall with pressure was within 12% of the measured one in two of them, but three times too small in YFe₂, and in 29 crystals whose d ln m/d ln V was 1 or more, another meta-GGA found no magnetic order in half, and typically differed by a factor of two in the rest."}, "notes": ["The values leave out spin–orbit coupling.", "The remaining notes are on the crystal's structure and ground state.", "Without a U, r²SCAN can turn an insulating oxide or halide with moments into a metal.", "The magnetic orders were compared without spin–orbit coupling, which is strong on Ir, and can change which is lowest.", "r²SCAN can give a metal moments that are too large, or that the real one lacks, and can choose the wrong order."], "caution": "The crystal's structure or ground state is in some doubt; see the notes after the results.", "values": {"log_moment_slope_with_log_volume": null, "hydrostatic_bulk_modulus_GPa": 249}, "structure": {"cell": {"a": 6.26, "c": 5.964}, "sites": [["Al", "4a", 0, 0, 0], ["Ir", "4a", 0, 0, 0.4859], ["O", "8b", 0, 0.1943, 0.7458], ["O", "8b", 0, 0.1986, 0.232]], "relaxed_in": "r²SCAN", "starting_structure": "a calculated one from the Alexandria database"}, "ground_state": {"method": "r²SCAN", "program": "The DFT code, and the DFT code for spin–orbit coupling, in r²SCAN's locally collinear form", "energy_above_hull_meV_per_atom": 0, "magnetic_order": "antiferromagnetic", "kind_of_order_is_decided_in_this_method": false}, "notes_on_the_results": {"notes": ["With 2% less and more volume (steps of 0.02 in ln V), and the shape and atoms relaxed, in the same magnetic order, the pressure changes by +5.22 and −4.73 GPa, which is a bulk modulus of 249 GPa. Each 1% of volume changes a by 0.38% and c by 0.24%.", "The remaining notes are on the crystal's structure and ground state.", "The magnetic order is undecided, since the lowest states are too close to rank with confidence.", "By the formula's charges, its Ir has four 5d electrons, and in an octahedron spin–orbit coupling usually leaves such an ion with no moment (J = 0). So the real crystal may well have no moments on Ir, and no order of them. In our tests K₂OsBr₆ and Ba₂YIrO₆ kept their moments even with the coupling, though both are really non-magnetic (Warzanowski et al., doi:10.1103/PhysRevB.108.125120, 2023; and Hammerath et al., arXiv:1707.06027, 2017).", "Spin–orbit coupling takes the ground state's largest spin moment from 0.31 to 0.17 μB.", "The run with the coupling was started afresh, and also from larger moments. The starts ended within 0.1 meV per atom of each other, and the first is given.", "With spin–orbit coupling, Ir's spin density can point many ways within each atom, and r²SCAN has no unique form for that. The run with it takes the locally collinear form, which follows the spin's direction at each point. The gap and Ir's spin can depend strongly on that choice, and on the code. The projected form, which is the DFT code's default and takes only the spin along one axis, tends to give narrower gaps, and the multicollinear form wider ones. None is known to be the most accurate."]}, "run_times": {"this_property": ["r²SCAN relaxation in a fixed cell, 5 runs (12 atoms, 9×9×9 k-mesh, spin-polarised): from 21 s (1 step) to 47 s (4 steps) on 16 vCPUs (AMD EPYC), summing to 2.9 min."]}}